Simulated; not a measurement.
{"formula": "FeNi3", "space_group": "Pm-3m", "property": "vacancy", "of": {"defect": "Fe vacancy", "charge": 0}, "method": {"name": "r²SCAN supercell, relaxed in a fixed cell", "program": "dft", "known_error": "In 25 pure metals the vacancy's energy was 0.3 eV from the measured one on average and up to 1.1 eV off; no alloy or metallic compound was checked, and of magnetic compounds only two oxides, whose O vacancies were 0.3 and 0.9 eV too high."}, "notes": ["It is in a ferromagnetic supercell of 64 atoms that repeats every 9.9 Å.", "In the compound the chemical potential of Fe is at most its element's, and wherever it is lower, the vacancy costs less by as much.", "The remaining notes are on the crystal's structure and ground state.", "r²SCAN can give a metal moments that are too large, or that the real one lacks, and can choose the wrong order."], "structure": {"cell": {"a": 3.514}, "sites": [["Fe", "1a", 0, 0, 0], ["Ni", "3c", 0, 0.5, 0.5]], "relaxed_in": "r²SCAN", "starting_structure": "a measured one from the Crystallography Open Database"}, "values": {"formation_energy_with_its_atom_put_in_its_element_eV": 1.84, "the_same_with_no_atom_moved_eV": 1.88, "element_as": "ferromagnetic bcc Fe (space group Im-3m)", "change_of_net_moment_muB": -3.3}, "ground_state": {"method": "r²SCAN", "program": "dft", "energy_above_hull_meV_per_atom": 0, "magnetic_order": "ferromagnetic"}, "notes_on_the_results": {"notes": ["Relaxing moves the nearest atoms: 12 Ni by 0.02 Å inwards on average.", "A learned potential (PET-OMat) gave DFT its first guess, and found no other low minimum by pushing the atoms around this vacancy."]}, "run_times": {"this_property": ["The learned potential PET-OMat, relaxations of a supercell with a vacancy (63 atoms, 1 defect position): 29 s on 16 vCPUs (AMD EPYC).", "r²SCAN relaxation in a fixed cell, 2 runs (3×3×3 k-mesh, spin-polarised): 6.7 min (63 atoms, 3 steps) and 7.8 min (64 atoms, 4 steps) on 16 vCPUs (Intel Xeon).", "r²SCAN single point, 2 runs (4 atoms, spin-polarised): 7 s (432 k-points) and 26 s (3,456 k-points) on 4 vCPUs (Intel Xeon).", "r²SCAN single point, 2 runs (63 atoms, spin-polarised): 1.9 min (3×3×3 k-mesh) and 9.7 min (6×6×6 k-mesh) on 16 vCPUs (Intel Xeon).", "Together these used 7.1 vCPU-hours.", "Its runs, timed or not, include those on the perfect crystal, but not any shared ones behind its element's energy."]}}